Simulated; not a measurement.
{"formula": "Mo3Ga", "space_group": "Pm-3n", "property": "a structure, formation energy and energy above competing phases from up to four learned potentials", "method": {"name": "a look by learned potentials, starting from the crystal as relaxed in r²SCAN", "program": "UPET 0.3.1; MACE 0.3.16; ASE 3.30", "run_in": "the learned potential PET-MAD", "as_run": ["Learned potentials relaxed the crystal again, with its symmetry kept, so the structure and all values here come from their relaxations and not from DFT's. They give no moments and no gap. This is PET-MAD's structure."], "in_general": "Up to four learned potentials, and not DFT, relax the crystal, its elements and its likeliest competing phases: PET-MAD 1.6 and PET-OMATPES, which learned r²SCAN, and PET-OMat and MACE-MPA-0, which learned PBE. The first that suits it gives the values. None has dispersion or tells magnetic orders apart. For nine in ten dense, nonmagnetic crystals, volume was within 1% of r²SCAN's, and energy above competing phases within 25 meV per atom. ASE relaxes each structure, and our own scripts compare their energies. A gas is taken as a solid, with a fixed correction to r²SCAN's gas in the potentials that learned that functional."}, "notes": ["potential | learned from | space group | volume (Å³ per atom) | formation energy (eV per atom) | height above the lowest mixture (meV per atom)", "Fixed settings of the potentials' relaxations of a crystal and its competing phases, unless a run says otherwise: BFGS moves the atoms and the cell together, in steps of up to 0.15 Å, until the forces are under 0.003 eV/Å or ten energies in a row lie within 0.04 meV per atom. It stops after 300 steps, or fewer in a cell of over 20 atoms, and has then settled only if its energy moved by under 2 meV per atom in the last fifth of those steps."], "values": {"volume_in_a_learned_potential_at_its_own_relaxed_structure_in_Å³_per_atom": 15.12, "formation_energy_in_a_learned_potential_at_its_own_relaxed_structures_in_eV_per_atom": -0.18, "energy_above_competing_phases_in_a_learned_potential_at_its_own_relaxed_structures_in_meV_per_atom": -112}, "structure": {"cell": {"a": 4.939}, "sites": [["Mo", "6c", 0.25, 0, 0.5], ["Ga", "2a", 0, 0, 0]], "relaxed_in": "r²SCAN", "starting_structure": "a measured one from the Crystallography Open Database"}, "notes_on_the_results": {"notes": ["Learned potentials relaxed the crystal again, with its symmetry kept, so the structure and all values here come from their relaxations and not from DFT's. They give no moments and no gap. This is PET-MAD's structure.", "Relaxed Mo₃Ga: space group Pm-3n, 8 atoms in the primitive cell, 15.12 Å³ per atom, 9.82 g/cm³", "{\"group\": \"Pm-3n\", \"cell\": {\"a\": 4.946}, \"sites\": [[\"Mo\", \"6c\", 0.25, 0, 0.5], [\"Ga\", \"2a\", 0, 0, 0]]}", "Neighbours: Mo has 10 Mo (2 at 2.47 and 8 at 3.03 Å) and 4 Ga at 2.76 Å. Ga has 12 Mo at 2.76 Å [icosahedron].", "PET-MAD | r²SCAN | Pm-3n | 15.12 | −0.180 | −112", "PET-OMATPES | r²SCAN | Pm-3n | 15.10 | −0.180 | −108", "PET-OMat | PBE | Pm-3n | 15.24 | −0.140 | −93", "MACE-MPA-0 | PBE | Pm-3n | 15.36 | −0.172 | −125", "Each potential's energies are on its own scale. It relaxed the elements too, and the listed phase that was likeliest to compete: one compound of another formula. In PET-MAD the energy above these competing phases is −112 meV per atom, which is the height above the mixture.", "In each potential, the lowest mixture is 62% elemental Mo (space group Im-3m) and 38% MoGa₂ (from Alexandria, space group Cmcm), by atoms.", "Relaxing the crystal took 2 steps in PET-MAD, 2 steps in PET-OMATPES (from PET-MAD's result), 2 steps in PET-OMat and 3 steps in MACE-MPA-0."]}, "run_times": {"this_calculation": ["The learned potentials MACE-MPA-0, PET-MAD, PET-OMat and PET-OMATPES, relaxation in each, 6 runs: from 11 s (8 atoms) to 24 s (1 atom) on 4 vCPUs, summing to 1.9 min."]}}